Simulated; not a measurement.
{"film": "amorphous In–Ga–Zn oxide (In:Ga:Zn = 3:1:2)", "defect": "an oxygen vacancy", "method": "Plane-wave PAW DFT in VASP 6.6.1, with the potentials In_d, Ga_d_GW, Zn, O and H, at 450 eV, in a periodic amorphous cell of about 72 metal atoms, made self-consistent at the one k-point (¼, ¼, ¼). Each run begins with a rough one in PBEsol, which in a charged cell gives a BRMIX warning, as it starts from neutral atoms. Every run is a single point at a structure that r²SCAN relaxed in our DFT code, in a cell that a learned potential had quenched. A defect's structure is a minimum from a search about one site. It needn't be the lowest there, nor its charge the stable one. The cell has one defect for about 100 O, and a uniform background cancels any charge. Its O are matched to the perfect film's by the least movement, which also names any vacant site, and a distance from the defect is from the nearest of that site and its H. r²SCAN and LAK are meta-GGAs, and HSE06 is a screened hybrid. A shift is a core electron's binding energy, as XPS sees it, less its element's mean in the perfect cell. An initial-state shift has no hole, and is that of the depth of r²SCAN's 1s level, for the metals too. A shift with the hole comes from the cost in total energy of taking an electron from one atom's O 1s, In 3d, Ga 2p or Zn 2p shell and out of the cell, while the valence electrons relax, without spin, and the atoms and the other core electrons are held. That cost less the 1s level's depth is set against its mean over eight O, or two atoms of that metal, drawn at random from the perfect cell, and the difference is added to the initial-state shift. A defect's cell is aligned with the perfect one on the levels of the half of the atoms that lie furthest from the defect. The atoms described are any hydroxyl's O, the nearest metal to any H on metal and, where electrons are trapped, the nearby metal or pair of metals whose spheres gain most s electrons in r²SCAN. Beside an H, those must also match the metals that hold the electrons in our DFT code. If that leaves no O or no metal, the most changed one is added, which is that within 4 Å whose 1s level the defect moves most, up or down. In, Ga and Zn count as bonded to O within 2.65, 2.35 and 2.5 Å, and to H within 2.45, 2.2 and 2.25, and H to O within 1.3.", "film's_making": "The film is modelled by 7 cubic, periodic and stoichiometric cells of 168 atoms, with no surface and no hydrogen of their own. A learned potential cooled each from a melt, at 10 K/ps from 1,900 to 700 K, at no pressure. 1 more of this film's cells was dropped for beginning to crystallise. r²SCAN relaxed the cells to zero pressure, though a cube keeps a shear stress of about 1 GPa, and aged them: it put a vacancy (neutral, and +2) or a proton at each O, or a hydride beside each metal atom, relaxed, undid that and relaxed again, and kept any form that was over 0.04 eV lower with no O–O or metal–metal bond. A wider search can still find lower ones. A sputtered or ALD film isn't made so, and its structure may differ.", "known_errors": "An initial-state shift can have the wrong sign beside a defect: in our first 450 or so defects, r²SCAN's hole added 0.4 to 1.0 eV at a hydroxyl, and took 0.3 to 1.0 eV from a metal with trapped electrons, 0.2 ± 0.1 from a hydride's metal and 0.1 ± 0.2 from an O beside a vacancy. Beside a charged defect that was alone, with no free carriers, the shifts would be roughly 0.2 eV higher for each positive charge and lower for each negative one, which can be 100% of them, and that isn't added. The few drawn atoms leave the zero of the shifts with a hole unsure by about 0.04 eV, or 8% of a shift of 0.5 eV. In five defects' cells, a cutoff of 600 eV or four k-points moved r²SCAN's shifts by at most 0.01 eV, or 2% of their mean size. Between gases, such shifts were within about 5% of those of PySCF with all electrons, though each metal had only two or three gases. No larger cell was tried, and no second code has repeated a film.", "lab_check": "Against hydroxyls' measured O 1s shifts in eight crystalline hydroxides and oxyhydroxides, r²SCAN's were 14% (0.16 eV) off on average, mostly too small, which passes our bar of 25%. LAK's and HSE06's were 12% off. In amorphous InGaZnO₄, ZnGa₂O₄ and ZnAl₂O₄, seven separations of O 1s from a metal's line, less the same in that metal's own oxide, were 92% (0.23 eV) off in r²SCAN, which misses that bar, though the sources themselves scatter by 0.1 to 0.3 eV. The shifts of metal–metal bonds in GaSe and InSe had the right sign and were 33% too small, but are too few for a test. No shift at a vacancy or a hydride was checked.", "series": "XPS shifts: oxygen vacancies in amorphous In–Ga–Zn oxide (In:Ga:Zn = 3:1:2)", "cell": {"name": "cell 7, site 103", "atoms_with_no_defect": "In36 Ga12 Zn24 O96", "side_Å": 12.89, "film's_density_g/cm³": 6.19}, "charge": "+2", "metals_about_the_vacant_site_in_the_perfect_film": "In4", "atoms_within_4_Å_of_the_defect_or_described_below,_by_their_numbers_in_this_cell,_xyz_in_Å": "the vacant site: 0.00 0.00 0.00; In 27: -0.59 1.36 -1.72; In 29: 1.67 -1.47 -0.76; O 87: 0.71 -0.32 -2.22; In 24: 1.44 0.74 1.86; O 96: 1.64 -1.42 1.36; O 143: -1.65 1.96 -0.04; In 10: -2.06 -1.54 -0.34; O 80: -0.32 -2.63 -0.74; O 139: -0.45 0.26 2.72; O 73: 2.39 1.43 0.09; O 115: -1.95 -0.41 -2.17; O 78: -1.58 -2.18 1.68; O 99: -3.36 -0.14 0.66; Ga 46: -0.99 3.14 1.23; O 112: 0.62 2.75 2.17; O 81: 0.42 3.30 -1.30; Zn 60: -0.23 -1.67 3.24; Ga 45: -3.49 1.61 -0.01; In 17: -0.69 -1.67 -3.40; O 133: 3.74 -0.79 -0.60; Zn 50: 2.31 2.83 -1.37", "atoms": [{"line": "O 1s of atom 87", "is": "the most changed O within 4 Å", "neighbours_(and_how_many_O_each_metal_has)": "Zn at 2.04 Å (5 O), In at 2.10 Å (5 O), In at 2.18 Å (5 O), In at 2.28 Å (5 O)", "from_the_defect_Å": 2.36, "in_the_perfect_film": "Zn at 1.93 Å (5 O), In at 2.12 Å (5 O), In at 2.14 Å (6 O), In at 2.36 Å (6 O)", "moved_from_there_Å": 0.36, "initial-state_shift_in_r²SCAN_eV": 0.67, "of_which_the_change_from_the_perfect_film_eV": 0.91, "shift_with_the_hole_eV": {"r²SCAN": 0.49, "LAK": 0.51, "HSE06": 0.55}}, {"line": "In 3d of atom 27", "is": "the most changed metal within 4 Å", "neighbours": "O at 2.04, 2.08, 2.18, 2.22 and 2.28 Å; nearest metal Zn at 3.14 Å", "from_the_defect_Å": 2.27, "in_the_perfect_film": "O at 2.08, 2.10, 2.16, 2.31, 2.33 and 2.36 Å; nearest metal Zn at 3.19 Å", "moved_from_there_Å": 0.2, "initial-state_shift_in_r²SCAN_eV": 0.64, "of_which_the_change_from_the_perfect_film_eV": 0.54, "shift_with_the_hole_eV": {"r²SCAN": 0.57, "LAK": 0.59, "HSE06": 0.62}}], "other_atoms_within_4_Å": {"columns": "the atom (and its neighbours), its distance from the defect in Å, its initial-state shift in r²SCAN, and the change in that from the perfect film, in eV", "rows": ["In 29 (5 O, was 6 O) 2.35 0.48 0.49", "In 24 (5 O, was 6 O) 2.46 0.47 0.41", "O 96 (In2Ga) 2.56 0.66 0.61", "O 143 (InGa2) 2.56 0.74 0.62", "In 10 (5 O, was 6 O) 2.59 0.49 0.48", "O 80 (In4) 2.75 0.22 0.39", "O 139 (In3Zn) 2.77 0.20 0.30", "O 73 (InGaZn) 2.79 0.26 0.54", "O 115 (In3Zn) 2.95 0.61 0.52", "O 78 (In4Zn, was In3Zn) 3.17 -0.04 0.11", "O 99 (In2GaZn) 3.43 0.84 0.18", "Ga 46 (4 O) 3.51 0.22 0.21", "O 112 (In2GaZn) 3.56 0.45 0.17", "O 81 (In3Zn) 3.57 -0.27 0.12", "Zn 60 (5 O) 3.65 -0.17 -0.01", "Ga 45 (4 O) 3.84 0.09 0.29", "In 17 (5 O) 3.85 0.39 0.39", "O 133 (In2Ga2) 3.86 0.59 0.10", "Zn 50 (4 O) 3.90 -0.23 0.14"]}, "initial-state_shifts_in_r²SCAN_of_the_cell's_95_O": {"mean_change_from_the_perfect_film_of_the_12_within_4_Å_eV": 0.38, "greatest_eV": {"here": 1.01, "at_the_same_sites_in_the_perfect_film": 0.93}, "number_over_+0.8_eV": {"here": 3, "at_the_same_sites_in_the_perfect_film": 1}}, "rough_addition_to_the_shifts_beside_the_defect_if_it_were_alone,_with_no_background_or_free_carriers,_as_a_point_charge_in_the_film's_calculated_static_permittivity_eV": 0.37, "mean_seconds_for_one_hole_on_16_vCPUs,_with_the_last_two_starting_from_r²SCAN's_orbitals": {"the start in PBEsol": 215, "r²SCAN": 335, "LAK": 464, "HSE06": 2826}, "run_times": ["r²SCAN ground state, with core levels and field gradients, in VASP, 2 runs (167 to 168 atoms): 408 to 721 s each on 16 vCPUs (AMD EPYC).", "single points with a core hole in r²SCAN, then LAK, then HSE06, in VASP, 2 runs (167 atoms): 2,911 to 4,768 s each on 16 vCPUs (AMD EPYC).", "LAK ground state, with core levels and field gradients, in VASP (167 atoms): 806 s on 16 vCPUs (AMD EPYC).", "HSE06 ground state, with core levels and field gradients, in VASP (167 atoms): 4,150 s on 16 vCPUs (AMD EPYC)."]}